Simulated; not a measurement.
{"formula": "MnPtSn", "space_group": "F-43m", "property": "Mössbauer parameters", "of": {"nucleus": "119Sn"}, "method": {"name": "r²SCAN", "program": "dft", "known_error": "In our tests its isomer shifts missed 27 measured ones by 0.12 mm/s on average, and its splittings were typically a quarter off, and too large for tin(II)."}, "notes": ["The parameters are for atoms at rest.", "The hyperfine field rests on the calculated magnetic order, leaves out its orbital and dipolar parts, and isn't given as a value. At Sb in Pd₂MnSb it was 15% too large (Phys. Rev. C 13, OSTI 7362589).", "The isomer shift is against CaSnO₃ or SnO₂, from the density at the nucleus by a straight line that is fitted to measured shifts. How well it ranks similar crystals hasn't been tested.", "The values leave out spin–orbit coupling.", "The remaining notes are on the crystal's structure and ground state.", "r²SCAN can give a metal moments that are too large, or that the real one lacks, and can choose the wrong order.", "r²SCAN's large moments on Mn made several metals' volumes over 5% too large in our tests."], "caution": "The crystal's structure or ground state is in some doubt; see the notes after the results.", "values": {"sites": {"Sn": {"isomer_shift_mm_per_s": 1.61, "quadrupole_splitting_mm_per_s": 0, "contact_hyperfine_field_T": null}}}, "structure": {"cell": {"a": 6.206}, "sites": [["Mn", "4a", 0, 0, 0], ["Pt", "4c", 0.25, 0.25, 0.25], ["Sn", "4b", 0.5, 0.5, 0.5]], "relaxed_in": "r²SCAN", "starting_structure": "a measured one from the Crystallography Open Database"}, "ground_state": {"method": "r²SCAN", "program": "dft", "energy_above_hull_meV_per_atom": 0, "magnetic_order": "ferromagnetic"}, "notes_on_the_results": {"notes": ["At Sn the calculation gives a contact hyperfine field of −6.4 T, counted as positive along the crystal's net spin moment.", "By Löwdin's projections, Sn's valence shell holds 1.54 s and 3.04 p electrons. These counts move charge from anions to cations, so they compare only between sites with like neighbours, and to about 0.03 electron. In a few test crystals an s electron was worth about +3.6 mm/s of shift, and a p electron −0.4.", "The remaining notes are on the crystal's structure and ground state.", "Learned potentials relaxed some other structures of this formula and put them higher, and DFT didn't calculate them, so one may still be lower."]}, "run_times": {"this_property": ["r²SCAN single point with electric field gradients (3 atoms, 26×26×26 k-mesh, spin-polarised): 36 s on 16 vCPUs (AMD EPYC).", "r²SCAN single point with electric field gradients (3 atoms, 19×19×19 k-mesh, spin-polarised): 29 s on 4 vCPUs (AMD EPYC).", "r²SCAN single point (3 atoms, 16×16×16 k-mesh, spin-polarised): 27 s on 4 vCPUs (AMD EPYC).", "Together these used 13 vCPU-minutes."]}}